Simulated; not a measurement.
{"material": "amorphous SiO₂/largely crystalline HfO₂ with an oxide layer of 75% Ti and 25% In", "family": "dipole layers between amorphous silica and largely crystalline hafnia", "design": {"dopant": "In", "codopant": "Ti", "share": 75}, "added_cations_1e14_per_cm2": {"In": 1.81, "Ti": 5.44}, "method": "Learned potentials made this structure. NEP89 quenched the two films, and PET-MAD relaxed them, and then, with every mass set to 25 u, melted the middle of the stack at 5000 K, held it at 3200 K for 4.5 ps, cooled it to 1400 K in 9 ps and then to 100 K, and relaxed it. r²SCAN at 500 eV (PAW, Γ point, dipole correction) then relaxed it for up to 12 steps, towards 0.12 eV/Å. Atoms tagged 0 stayed where the potentials put them, and those tagged 2 moved as one body. The undoped stacks' and crystalline oxides' values were calculated beforehand in the DFT code, with the same PAW files. A threshold shift is the vacuum step of a blank, which is the same stack with a layer of HfO₂, less this stack's.", "check_against_measurements": "This method missed its check: for six elements, differences between mean shifts were 0.32 V off, where 0.25 was allowed and predicting no change gives 0.44. That supports a large change's direction, and not its size. The other quantities are unchecked. No measured shift was compared for In. Measured with Ti alone, in other stacks: about +0.25 V for 1 nm of its oxide (Maeng et al., Applied Physics Letters 96, 082905, 2010).", "limits": "There is no silicon channel, gate metal or fixed charge, and the layer was put at the interface by hand. The potentials have no explicit long-range electrostatics. PET-MAD's energies favour large dipoles more than r²SCAN's do, so it probably exaggerates differences between layers. The slab's free faces can set its gap. The melt's height is fixed by an assumed volume for each oxide, which the added thickness mostly repeats.", "note": "This is one small glass. Its step scatters from glass to glass by 0.6 to 1.2 V, depending on the layer, so only the mean of many is a prediction. A state's shares are as the DFT code divides it among the atoms, and another division would give other shares.", "zero_of_the_shifts": "The blank only adds HfO₂ to HfO₂, which should shift nothing, yet its vacuum step lies 0.26 ± 0.05 V from that of the stack with no layer, for an unknown cause. So the zero of these shifts is unsure by about that much, and those from the blank were mostly more negative than the measured ones. This layer's mean shift is negative from the blank and positive from the stack with no layer, so the calculation doesn't show which way it moves a threshold.", "threshold_shift_of_all_cells_V": {"mean": -0.133, "standard_error": 0.06, "cells": 127, "mean_from_the_stack_with_no_layer": 0.128}, "r2SCAN": {"vacuum_step_hafnia_less_silica_eV": -1.745, "slab_gap_eV": 3.079, "highest_filled_state_shares": {"Si": 0.0, "O": 0.95, "Hf": 0.05, "Ti": 0.0, "In": 0.0}, "lowest_empty_state_shares": {"Si": 0.0, "O": 0.25, "Hf": 0.06, "Ti": 0.65, "In": 0.05}, "threshold_shift_V": -0.276, "largest_force_left_eV_per_angstrom": 0.076, "dopants": {"In": {"effective_coordination_number": 4.39, "oxygen_bond_angstrom": 2.084, "share_of_its_oxygens_on_Si": 0.22, "share_of_its_oxygens_on_Hf": 0.67}, "Ti": {"effective_coordination_number": 4.49, "oxygen_bond_angstrom": 1.872, "share_of_its_oxygens_on_Si": 0.36, "share_of_its_oxygens_on_Hf": 0.56}}, "Si_O_Si_bridges": 42, "oxygens_on_one_Si": 12, "O_O_bonds": 0}, "structure_from_the_learned_potentials": {"cell_angstrom": [10.5, 10.5, 29.0], "elements": "Si O Si O Si O Si Si O O O Si O Si O O O Si O O O O Si O Si O O O O Si O O O O O O Si Si Si Si Si O O O O O Si O O O O O O O O O Si O O O Si Si O O O Si O Si O O Si Si O O Hf Hf O O Hf O Hf O O O O Hf Hf O Hf O Hf O O Hf O O O O O Hf O Hf O O O O Hf O O O O Hf O O Hf O O Hf Hf O O Hf O Hf Hf O Hf O O O Hf O O O Hf O O O O O O Hf Hf O Ti In O O O O In O O O O Ti Ti O O O Ti O O Ti O Ti O", "tags": "01010000111111011111110110011001001011101000011110000010000101001101001012122112212112211222111221112121111122121111221112221212122122122212122211111111111111111111111", "positions_angstrom": [[3.743, 9.258, 7.292], [5.66, 1.702, 10.888], [0.996, 9.025, 6.451], [4.069, 10.38, 11.962], [5.669, 6.847, 7.458], [3.729, 0.395, 7.506], [1.188, 6.043, 6.131], [9.689, 3.949, 5.9], [5.815, 5.464, 13.209], [10.369, 9.108, 14.558], [9.993, 3.654, 12.336], [8.716, 1.196, 9.338], [1.436, 7.568, 10.268], [3.379, 4.545, 11.88], [6.398, 7.084, 8.883], [7.443, 3.549, 12.466], [8.911, 1.323, 12.708], [9.523, 2.739, 15.951], [0.157, 4.573, 9.938], [8.882, 10.352, 10.211], [10.305, 4.163, 15.912], [3.68, 3.974, 13.365], [3.985, 4.706, 6.252], [0.582, 6.036, 12.146], [5.588, 0.463, 11.93], [5.349, 4.508, 5.327], [6.988, 3.467, 7.16], [1.872, 1.016, 12.81], [3.157, 5.289, 15.655], [10.188, 5.199, 8.565], [9.614, 4.097, 7.527], [8.762, 9.27, 12.702], [8.946, 6.193, 8.85], [3.477, 3.138, 6.491], [3.192, 6.165, 11.775], [4.702, 2.614, 8.573], [8.737, 2.723, 11.951], [7.22, 5.176, 12.461], [4.481, 2.532, 10.16], [4.295, 1.884, 7.188], [0.509, 4.542, 11.501], [2.595, 9.152, 6.143], [4.532, 5.652, 7.503], [8.241, 4.316, 5.194], [0.747, 9.041, 8.061], [4.432, 4.033, 10.768], [1.813, 7.037, 11.751], [8.203, 7.91, 10.61], [1.951, 3.875, 11.565], [8.18, 1.117, 6.156], [0.695, 7.567, 5.784], [9.844, 1.242, 8.166], [0.072, 10.287, 5.962], [0.232, 5.026, 5.314], [1.786, 10.089, 10.441], [2.716, 5.594, 5.727], [6.854, 4.629, 6.009], [5.634, 1.477, 6.376], [7.288, 1.22, 8.567], [8.762, 2.456, 10.35], [9.772, 1.103, 6.514], [8.093, 9.376, 11.226], [5.046, 8.304, 6.955], [3.22, 8.6, 8.685], [7.24, 5.547, 10.868], [7.687, 6.648, 9.772], [6.85, 6.189, 6.519], [1.757, 8.868, 9.361], [0.929, 5.877, 7.742], [10.278, 2.436, 5.716], [2.652, 0.544, 11.448], [7.044, 1.832, 7.071], [1.896, 1.077, 19.696], [3.096, 3.041, 21.793], [3.604, 7.033, 16.525], [1.848, 6.533, 23.379], [5.951, 4.788, 23.803], [9.616, 8.219, 20.218], [3.033, 9.964, 19.561], [0.701, 4.784, 23.806], [1.848, 3.036, 23.379], [4.493, 1.232, 20.188], [8.346, 3.035, 21.793], [9.733, 9.562, 17.813], [9.278, 2.465, 17.55], [9.759, 8.283, 22.275], [7.098, 3.036, 23.38], [4.781, 6.583, 18.22], [5.608, 1.472, 18.514], [0.703, 8.284, 23.8], [4.51, 8.288, 22.275], [5.625, 10.037, 21.99], [7.307, 5.609, 18.162], [7.575, 9.676, 16.897], [4.051, 4.846, 20.163], [0.703, 1.286, 23.802], [8.345, 6.539, 21.793], [9.559, 1.254, 20.14], [2.062, 10.352, 15.478], [8.689, 6.574, 19.431], [3.144, 4.789, 23.751], [1.567, 4.444, 16.764], [0.374, 6.532, 21.99], [6.862, 3.006, 19.162], [4.314, 8.388, 20.176], [9.412, 4.741, 20.082], [8.854, 9.949, 19.621], [5.714, 8.775, 16.769], [0.376, 3.036, 21.989], [3.094, 10.035, 21.792], [5.52, 6.243, 15.825], [9.76, 4.784, 22.276], [2.924, 8.784, 17.575], [7.575, 8.149, 18.541], [4.128, 10.078, 16.153], [3.664, 8.41, 14.999], [8.395, 1.289, 23.751], [1.846, 10.034, 23.376], [0.784, 8.084, 17.825], [1.717, 8.304, 19.655], [5.558, 3.383, 15.321], [9.76, 1.286, 22.275], [5.952, 1.286, 23.805], [7.096, 6.537, 23.378], [8.831, 2.964, 19.401], [3.145, 8.286, 23.75], [3.244, 6.778, 19.68], [3.144, 1.288, 23.744], [7.276, 0.248, 18.703], [8.392, 4.787, 23.748], [4.51, 4.787, 22.276], [1.514, 3.701, 18.594], [8.395, 8.286, 23.751], [8.344, 10.037, 21.794], [2.856, 2.788, 19.664], [5.624, 3.036, 21.991], [3.095, 6.536, 21.793], [5.953, 8.289, 23.802], [2.212, 6.248, 17.969], [0.372, 10.035, 21.989], [1.385, 7.45, 15.892], [4.512, 1.286, 22.274], [7.098, 10.036, 23.38], [5.624, 6.538, 21.988], [6.456, 1.844, 14.933], [5.556, 4.643, 18.701], [3.091, 1.764, 10.469], [8.054, 10.493, 15.132], [8.389, 5.939, 13.266], [3.979, 0.398, 17.966], [8.889, 7.666, 14.043], [6.155, 1.001, 13.352], [7.971, 7.769, 15.955], [6.543, 9.789, 11.378], [4.08, 1.131, 14.849], [1.754, 8.694, 14.603], [9.462, 0.25, 14.069], [2.178, 2.812, 15.834], [1.87, 8.206, 12.851], [6.082, 0.812, 16.512], [4.786, 4.79, 14.585], [8.051, 2.684, 15.248], [10.056, 6.598, 18.064], [2.329, 1.51, 14.623], [4.332, 3.054, 18.192], [6.631, 7.031, 17.042], [10.364, 1.552, 15.119]]}, "structure_after_r2SCAN": {"cell_angstrom": [10.5, 10.5, 29.0], "elements": "Si O Si O Si O Si Si O O O Si O Si O O O Si O O O O Si O Si O O O O Si O O O O O O Si Si Si Si Si O O O O O Si O O O O O O O O O Si O O O Si Si O O O Si O Si O O Si Si O O Hf Hf O O Hf O Hf O O O O Hf Hf O Hf O Hf O O Hf O O O O O Hf O Hf O O O O Hf O O O O Hf O O Hf O O Hf Hf O O Hf O Hf Hf O Hf O O O Hf O O O Hf O O O O O O Hf Hf O Ti In O O O O In O O O O Ti Ti O O O Ti O O Ti O Ti O", "tags": "01010000111111011111110110011001001011101000011110000010000101001101001012122112212112211222111221112121111122121111221112221212122122122212122211111111111111111111111", "positions_angstrom": [[3.743, 9.258, 7.292], [5.664, 1.654, 10.872], [0.996, 9.025, 6.451], [4.086, 10.316, 11.924], [5.669, 6.847, 7.458], [3.729, 0.395, 7.506], [1.188, 6.043, 6.131], [9.689, 3.949, 5.9], [5.773, 5.357, 13.113], [10.449, 8.989, 14.476], [9.99, 3.63, 12.343], [8.717, 1.171, 9.327], [1.465, 7.51, 10.238], [3.378, 4.473, 11.87], [6.398, 7.084, 8.883], [7.434, 3.464, 12.429], [8.948, 1.271, 12.682], [9.62, 2.576, 15.893], [0.142, 4.571, 9.943], [8.878, 10.306, 10.17], [10.378, 4.008, 15.878], [3.701, 3.805, 13.312], [3.985, 4.706, 6.252], [0.583, 6.025, 12.152], [5.604, 0.395, 11.886], [5.349, 4.508, 5.327], [6.988, 3.467, 7.16], [1.879, 0.914, 12.804], [3.21, 5.129, 15.561], [10.188, 5.199, 8.565], [9.614, 4.097, 7.527], [8.813, 9.21, 12.646], [8.946, 6.193, 8.85], [3.477, 3.138, 6.491], [3.196, 6.096, 11.808], [4.702, 2.614, 8.573], [8.758, 2.675, 11.938], [7.198, 5.088, 12.396], [4.486, 2.494, 10.155], [4.295, 1.884, 7.188], [0.494, 4.524, 11.502], [2.595, 9.152, 6.143], [4.532, 5.652, 7.503], [8.241, 4.316, 5.194], [0.747, 9.041, 8.061], [4.432, 3.996, 10.749], [1.839, 6.992, 11.726], [8.207, 7.84, 10.625], [1.931, 3.851, 11.555], [8.18, 1.117, 6.156], [0.695, 7.567, 5.784], [9.844, 1.242, 8.166], [0.072, 10.287, 5.962], [0.232, 5.026, 5.314], [1.776, 10.047, 10.44], [2.716, 5.594, 5.727], [6.854, 4.629, 6.009], [5.634, 1.477, 6.376], [7.288, 1.22, 8.567], [8.796, 2.419, 10.342], [9.772, 1.103, 6.514], [8.106, 9.323, 11.186], [5.046, 8.304, 6.955], [3.22, 8.6, 8.685], [7.229, 5.466, 10.811], [7.677, 6.606, 9.759], [6.85, 6.189, 6.519], [1.755, 8.837, 9.353], [0.929, 5.877, 7.742], [10.278, 2.436, 5.716], [2.664, 0.485, 11.437], [7.044, 1.832, 7.071], [2.055, 0.783, 19.572], [3.26, 2.704, 21.679], [3.719, 6.853, 16.433], [2.011, 6.196, 23.265], [6.114, 4.451, 23.689], [9.75, 7.889, 20.093], [3.191, 9.668, 19.453], [0.865, 4.447, 23.692], [2.012, 2.699, 23.265], [4.657, 0.92, 20.088], [8.509, 2.698, 21.68], [9.853, 9.298, 17.718], [9.41, 2.211, 17.474], [9.923, 7.947, 22.161], [7.261, 2.699, 23.266], [4.895, 6.333, 18.11], [5.75, 1.205, 18.421], [0.867, 7.947, 23.686], [4.674, 7.951, 22.161], [5.788, 9.7, 21.876], [7.419, 5.369, 18.007], [7.695, 9.476, 16.762], [4.242, 4.54, 20.044], [0.867, 0.949, 23.688], [8.508, 6.202, 21.679], [9.674, 0.916, 20.037], [2.14, 10.192, 15.479], [8.82, 6.253, 19.292], [3.308, 4.452, 23.638], [1.638, 4.292, 16.725], [0.537, 6.195, 21.876], [6.983, 2.762, 19.045], [4.468, 8.07, 20.064], [9.538, 4.426, 19.964], [8.94, 9.616, 19.518], [5.834, 8.582, 16.659], [0.539, 2.699, 21.875], [3.258, 9.698, 21.678], [5.609, 6.064, 15.724], [9.924, 4.447, 22.162], [3.022, 8.568, 17.483], [7.698, 7.887, 18.439], [4.232, 9.897, 16.041], [3.741, 8.236, 14.913], [8.558, 0.952, 23.637], [2.01, 9.697, 23.263], [0.893, 7.834, 17.772], [1.87, 8.018, 19.578], [5.623, 3.236, 15.28], [9.924, 0.95, 22.162], [6.116, 0.949, 23.691], [7.26, 6.2, 23.264], [8.941, 2.644, 19.335], [3.309, 7.949, 23.636], [3.39, 6.476, 19.581], [3.308, 0.951, 23.631], [7.403, -0.013, 18.589], [8.555, 4.45, 23.634], [4.674, 4.45, 22.162], [1.67, 3.506, 18.55], [8.559, 7.95, 23.638], [8.508, 9.701, 21.68], [2.995, 2.496, 19.544], [5.788, 2.7, 21.877], [3.259, 6.2, 21.679], [6.117, 7.952, 23.688], [2.332, 6.041, 17.867], [0.535, 9.698, 21.876], [1.448, 7.285, 15.814], [4.676, 0.949, 22.16], [7.262, 9.699, 23.266], [5.788, 6.201, 21.874], [6.56, 1.718, 14.884], [5.666, 4.37, 18.481], [3.097, 1.727, 10.484], [8.171, 10.383, 15.057], [8.352, 5.84, 13.22], [4.126, 0.136, 17.875], [9.011, 7.548, 13.909], [6.206, 0.892, 13.309], [8.091, 7.606, 15.838], [6.553, 9.722, 11.33], [4.125, 0.982, 14.794], [1.824, 8.562, 14.57], [9.564, 0.142, 13.969], [2.254, 2.652, 15.841], [1.931, 8.188, 12.785], [6.186, 0.623, 16.409], [4.825, 4.625, 14.515], [8.137, 2.578, 15.217], [10.199, 6.297, 17.95], [2.371, 1.36, 14.619], [4.45, 2.758, 18.064], [6.765, 6.832, 16.928], [10.468, 1.424, 15.032]]}, "run_times": ["melt and quench of 2 cells with the learned potential PET-MAD, 64 runs (167 atoms): 2,274 to 6,223 s each on 4 vCPUs (AMD EPYC, Intel Xeon).", "r²SCAN relaxation, 128 runs (167 atoms): 106 to 886 s each on 16 vCPUs (AMD EPYC, Intel Xeon).", "HSE06 single point, 4 runs (167 atoms): 436 to 831 s each on 16 vCPUs (AMD EPYC, Intel Xeon)."]}